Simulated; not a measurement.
{"formula": "Sr5AgAu2", "space_group": "I4/mcm", "property": "relaxed structure and formation energy", "method": {"name": "r²SCAN", "program": "dft", "known_error": "On alloys and other crystals with few anions or none in our tests, it missed measured formation enthalpies by 0.05 eV per atom and volumes by 1.5% on average. Its competing phases and elements may have used any of our builds. Put on one zero, their energies agreed within 0.13 meV per atom in nine of ten, but about one magnetic run in fifty ended in another state."}, "notes": ["A learned potential took the relaxation's first steps, and DFT finished it. No distortion of lower symmetry was looked for, except any that an order of spins or orbitals brings, so the crystal may be unstable against one.", "The values with spin–orbit coupling rest on a further run, with no atom moved. All the others leave it out.", "The hull is built from a list of measured and predicted phases of these elements, in the same method. Most of those were relaxed by a learned potential and then loosely by DFT, which in a few left the potential's cell as it was.", "In our tests the cohesive energies of 22 transition metals missed by 0.4 eV per atom on average, and a compound carries its elements' errors in proportion.", "The states at the Fermi level are averaged over about 0.1 eV.", "A label such as Sr1 counts that element's sites, in the structure's order.", "The formation energy is relative to fcc Sr (ferromagnetic in r²SCAN, unlike the real metal; the moments lower that metal by about 8 meV per Sr atom), fcc Ag and fcc Au.", "Our list of phases has no other structure of this formula, so none was compared."], "values": {"formation_energy_eV_per_atom": -0.512, "energy_above_hull_meV_per_atom": 3, "cohesive_energy_eV_per_atom": 2.85, "band_gap_eV": 0.0, "states_at_fermi_level_per_eV_per_atom": 0.59, "unenhanced_sommerfeld_coefficient_mJ_per_K2_per_mol_of_atoms": 1.38, "density_g_per_cm3": 5.67, "volume_Å3_per_atom": 34.38, "magnetic_order": "none", "formation_energy_with_spin_orbit_eV_per_atom": -0.516, "band_gap_with_spin_orbit_eV": 0.0, "states_at_fermi_level_with_spin_orbit_per_eV_per_atom": 0.61, "dimensions_of_bonding": 3, "is_polar": false, "nearest_neighbours_Å": {"Au–Au": 2.97, "Sr–Au": 3.28, "Sr–Ag": 3.56}, "neighbours": {"Sr1": "4 Au at 3.30 Å, 8 Sr at 3.81 Å and 2 Ag at 3.93 Å", "Sr2": "3 Au (1 at 3.28 and 2 at 3.33 Å), 2 Ag at 3.56 Å and 4 Sr (2 at 3.81, 1 at 3.95 and 1 at 3.99 Å)", "Ag": "10 Sr (8 at 3.56 and 2 at 3.93 Å)", "Au": "1 Au at 2.97 Å and 8 Sr (2 at 3.28, 2 at 3.30 and 4 at 3.33 Å)"}, "lowest_mixture_of_other_formulas": [{"formula": "Sr2Au", "space_group": "Pbca", "share_of_atoms": 0.75, "formation_energy_eV_per_atom": -0.59, "structure_is_by_analogy": true}, {"formula": "SrAg", "space_group": "Pnma", "share_of_atoms": 0.25, "formation_energy_eV_per_atom": -0.289, "structure_is_from": "the Materials Project"}], "energy_above_that_mixture_meV_per_atom": 3}, "structure": {"cell": {"a": 8.361, "c": 15.738}, "sites": [["Sr", "4c", 0, 0, 0], ["Sr", "16l", 0.1688, 0.6688, 0.1402], ["Ag", "4a", 0, 0, 0.25], ["Au", "8h", 0.3743, 0.8743, 0]], "relaxed_in": "r²SCAN", "before_relaxation": {"source": "a calculated one from the Alexandria database", "space_group": "I4/mcm", "cell": {"a": 8.416, "c": 15.763}, "sites": [["Sr", "4c", 0, 0, 0], ["Sr", "16l", 0.1678, 0.6678, 0.1405], ["Ag", "4a", 0, 0, 0.25], ["Au", "8h", 0.3717, 0.8717, 0]]}}, "notes_on_the_results": {"notes": ["The relaxed crystal is itself among the listed phases, one from Alexandria.", "No lower state came from starting with parallel or opposed spins."]}, "run_times": {"relaxation_and_ground_state": ["The learned potential PET-MAD, first guess at the structure, which DFT may not use (16 atoms): 14 s on 4 vCPUs (Intel Xeon).", "r²SCAN single point, 7 runs (16 atoms): from 15 s (75 k-points, light settings) to 49 s (75 k-points, spin-polarised, light settings) on 4 vCPUs (AMD EPYC), summing to 3.7 min.", "r²SCAN single point, 6 runs: from 13 s (16 atoms, 200 k-points) to 2.0 min (16 atoms, 75 k-points, spin-polarised, light settings) on 16 vCPUs (AMD EPYC), summing to 4.4 min.", "r²SCAN relaxation (16 atoms, 75 k-points, 4 steps): 7 s on 16 vCPUs (AMD EPYC).", "r²SCAN single point with band energies (16 atoms, 5×5×5 k-mesh, bands at 61 k-points): 19 s on 16 vCPUs (AMD EPYC).", "r²SCAN single point with density of states (16 atoms, 32 k-points, 256-point k-mesh for the density of states): 12 s on 16 vCPUs (AMD EPYC).", "r²SCAN+SOC single point with density of states (16 atoms, 32 k-points, 256-point k-mesh for the density of states): 45 s on 16 vCPUs (AMD EPYC).", "Together these used 1.8 vCPU-hours."]}}